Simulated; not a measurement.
{"formula": "Ba3Mo2O9", "space_group": "R-3c", "property": "band gap under pressure", "method": {"name": "r²SCAN, from cells of slightly less and more volume with the shape and atoms relaxed, at 0 K", "program": "dft", "known_error": "In our tests of r²SCAN on nine mostly stiff crystals without moments, the gap's dE/d ln V was on average 1.0 eV from the measured one and its dE/dP 7 meV per GPa, though a soft crystal's error per GPa can be many times that."}, "notes": ["The remaining notes are on the crystal's structure and ground state.", "In a wide-gap oxide of Ti, V, Nb, Ta, Mo or W, the gap in r²SCAN is typically 0 to 15% below the measured edge of absorption, by our tests."], "caution": "Some of these results are doubtful; see the notes after them.", "values": {"gap_slope_with_pressure_meV_per_GPa": 7.0, "gap_slope_with_log_volume_eV": -0.53, "least_direct_gap_slope_with_log_volume_eV": -0.5, "hydrostatic_bulk_modulus_GPa": 75.9}, "structure": {"cell": {"a": 10.131, "c": 13.934}, "sites": [["Ba", "18e", 0.327, 0, 0.25], ["Mo", "12c", 0, 0, 0.1441], ["O", "18e", 0.8537, 0, 0.25], ["O", "36f", 0.0004, 0.161, 0.4102]], "relaxed_in": "r²SCAN", "starting_structure": "a calculated one from the Alexandria database"}, "ground_state": {"method": "r²SCAN", "program": "dft", "energy_above_hull_meV_per_atom": 8, "band_gap_eV": 3.13, "magnetic_order": "none"}, "notes_on_the_results": {"notes": ["With 2% less and more volume (steps of 0.02 in ln V), and the shape and atoms relaxed, the pressure changes by +1.62 and −1.42 GPa, which is a bulk modulus of 75.9 GPa. Each 1% of volume changes a by 0.27% and c by 0.46%.", "The r²SCAN gap changes by +12 meV when squeezed and by −10 meV when stretched, so dE/d ln V is −0.53 eV and dE/dP is 7.0 meV per GPa.", "The least direct gap changes by +10 meV when squeezed and by −10 meV when stretched, so its dE/d ln V is −0.50 eV and its dE/dP is 6.5 meV per GPa.", "A slope of under 1 eV in the volume is within the method's error, so even its sign is unsure."]}, "run_times": {"this_property": ["r²SCAN relaxation in a fixed cell, 5 runs (28 atoms, 108 k-points): from 9 s (1 step) to 21 s (5 steps) on 16 vCPUs (AMD EPYC), summing to 76 s.", "r²SCAN single point with band energies, 3 runs (28 atoms, 3×3×3 k-mesh, bands at 25 k-points): 9 s each on 16 vCPUs (AMD EPYC), summing to 27 s.", "Together these used 27 vCPU-minutes."]}}